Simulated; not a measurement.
{"series": "Hf on Mg's site in MgO, at each charge, as a scatterer of heat", "what_changes": "the charge", "about": "These values are gathered from the members' own records, and the series may have further members that aren't given here. A pair of members is compared in the methods that have both. The methods disagree on it if two put it in opposite orders, each by more than any stated margin, and it's otherwise too close to tell if one is within that margin. Signs are counted likewise. A percentage is null where the mean size is within the margin. Agreement between methods doesn't show that they're right.", "quantities": [{"quantity": "the thermal resistivity that 1e20 defects per cm³ add at 300 K, in m K/kW", "methods_and_checks": ["Each value is from VASP's force constants in that method, our T-matrix for one defect, and phono3py's Boltzmann equation, with our own sum over the three lowest branches. HSE06 and PBEsol take part of their force constants from r²SCAN, so the three aren't independent. Scattering by free carriers is left out, and for dopants that give them the measured added resistivity is typically four times r²SCAN's. For other impurities r²SCAN's is typically off by a factor of 1.6, either way. Both missed our pass mark of 1.5. Defects nearly always lower the conductivity, so the tally of signs says little here."], "members": [{"member": "a charge of +2", "r²SCAN": 10.4, "HSE06": 10.7, "PBEsol": 10.9}, {"member": "a charge of +1", "note": "It's rough in PBEsol, for a reason that its own record gives.", "r²SCAN": 12.6, "HSE06": 11.9, "PBEsol": 14.2}], "agreement": {"all methods": {"on_each_member's_sign": {"agree": 2, "disagree": 0}, "on_each_pair's_order": {"agree": 1, "disagree": 0}}, "HSE06 against r²SCAN": {"on_each_member's_sign": {"agree": 2, "disagree": 0}, "on_each_pair's_order": {"agree": 1, "disagree": 0}, "mean_difference": -0.2, "mean_absolute_difference_as_percent_of_the_mean_size": 4.3, "mean_absolute_difference_in_changes_between_members_as_percent_of_their_mean_size": 45.5}, "PBEsol against r²SCAN": {"on_each_member's_sign": {"agree": 2, "disagree": 0}, "on_each_pair's_order": {"agree": 1, "disagree": 0}, "mean_difference": 1.05, "mean_absolute_difference_as_percent_of_the_mean_size": 9.1, "mean_absolute_difference_in_changes_between_members_as_percent_of_their_mean_size": 50.0}}}, {"quantity": "the fall in the conductivity, as a mean over directions, at 300 K with 1e20 defects per cm³, in per cent", "methods_and_checks": ["Each value is from VASP's force constants in that method, our T-matrix for one defect, and phono3py's Boltzmann equation, with our own sum over the three lowest branches. HSE06 and PBEsol take part of their force constants from r²SCAN, so the three aren't independent. Scattering by free carriers is left out, and for dopants that give them the measured added resistivity is typically four times r²SCAN's. For other impurities r²SCAN's is typically off by a factor of 1.6, either way. Both missed our pass mark of 1.5. Defects nearly always lower the conductivity, so the tally of signs says little here."], "members": [{"member": "a charge of +2", "r²SCAN": 34.3, "HSE06": 35.4, "PBEsol": 35.5}, {"member": "a charge of +1", "note": "It's rough in PBEsol, for a reason that its own record gives.", "r²SCAN": 38.9, "HSE06": 37.9, "PBEsol": 41.8}], "agreement": {"margin": 1.0, "all methods": {"on_each_member's_sign": {"agree": 2, "disagree": 0}, "on_each_pair's_order": {"agree": 1, "disagree": 0}}, "HSE06 against r²SCAN": {"on_each_member's_sign": {"agree": 2, "disagree": 0}, "on_each_pair's_order": {"agree": 1, "disagree": 0}, "mean_difference": 0.05, "mean_absolute_difference_as_percent_of_the_mean_size": 2.9, "mean_absolute_difference_in_changes_between_members_as_percent_of_their_mean_size": 45.7}, "PBEsol against r²SCAN": {"on_each_member's_sign": {"agree": 2, "disagree": 0}, "on_each_pair's_order": {"agree": 1, "disagree": 0}, "mean_difference": 2.05, "mean_absolute_difference_as_percent_of_the_mean_size": 5.6, "mean_absolute_difference_in_changes_between_members_as_percent_of_their_mean_size": 37.0}}}, {"quantity": "the guest's mean stiffness against being moved alone, as a change in per cent from that of the atom that it replaces", "methods_and_checks": ["Each value is from VASP's force constants in that method, our T-matrix for one defect, and phono3py's Boltzmann equation, with our own sum over the three lowest branches. HSE06 and PBEsol take part of their force constants from r²SCAN, so the three aren't independent. Scattering by free carriers is left out, and for dopants that give them the measured added resistivity is typically four times r²SCAN's. For other impurities r²SCAN's is typically off by a factor of 1.6, either way. Both missed our pass mark of 1.5."], "members": [{"member": "a charge of +2", "r²SCAN": 137.0, "HSE06": 140.0, "PBEsol": 137.0}, {"member": "a charge of +1", "note": "It's rough in PBEsol, for a reason that its own record gives.", "r²SCAN": 105.0, "HSE06": 106.0, "PBEsol": 103.0}], "agreement": {"margin": 2.0, "all methods": {"on_each_member's_sign": {"agree": 2, "disagree": 0}, "on_each_pair's_order": {"agree": 1, "disagree": 0}}, "HSE06 against r²SCAN": {"on_each_member's_sign": {"agree": 2, "disagree": 0}, "on_each_pair's_order": {"agree": 1, "disagree": 0}, "mean_difference": 2.0, "mean_absolute_difference_as_percent_of_the_mean_size": 1.7, "mean_absolute_difference_in_changes_between_members_as_percent_of_their_mean_size": 6.2}, "PBEsol against r²SCAN": {"on_each_member's_sign": {"agree": 2, "disagree": 0}, "on_each_pair's_order": {"agree": 1, "disagree": 0}, "mean_difference": -1.0, "mean_absolute_difference_as_percent_of_the_mean_size": 0.8, "mean_absolute_difference_in_changes_between_members_as_percent_of_their_mean_size": 6.2}}}]}